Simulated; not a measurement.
{"formula": "Pr2MoC2", "space_group": "P4_2/mnm", "property": "orbital make-up of the electronic states", "method": {"name": "r²SCAN, with Löwdin's projections of the states", "program": "our DFT code", "known_error": "In our tests on 61 crystals, our DFT code and VASP agreed within 0.05 eV on a centre and 1 point on a share nine times in ten, but another choice of orbitals often changes a share by 10 to 60% of itself, and typically moves a centre by 0.1 eV, or by 0.3 for an early metal's d and 0.7 for a metal's p."}, "notes": ["Our DFT code projects the states on free atoms' orbitals, made orthogonal by Löwdin's method, and our own script averages over energy, so counts and shares are approximate.", "A shell's centre is the mean energy of the middle 80% of its filled states, over all its element's atoms, and its marks are the means around their 10% and 90% points. Its count includes its share of the bonds, so a formally empty shell has one too.", "Energies are from the Fermi level, and states are counted down to −17 eV. A shell may have gaps between its marks, so its centre is a mean and needn't be a level. Weight in a distant band can pull a mark far out, and the centre too.", "Densities of states are of both spins, and are converged to about 5%, except beside narrow peaks and in dips. Those at the Fermi level are averaged over about 0.1 eV, so beside a steep edge they take in its tail.", "The rest of the states lies in shells that aren't named, such as most elements' outer s, or in no orbital, as between the atoms. Most metals' empty p shells aren't projected on, so their neighbours' counts and shares take in part of that weight.", "The d shell of Pr is wide enough to take in part of the neighbours' states, so its weight in the filled states and at the Fermi level can be too high.", "The remaining notes are on the crystal's structure and ground state.", "Pr is calculated as trivalent, with its 4f electrons held in the core, so their moment and levels are left out. Its PAW file is pslibrary's, regenerated with an added f projector that was set by agreement with VASP."], "values": {"filled_shells": {"Pr 5d": {"electrons_per_atom": 2.2, "centre_eV": -2.35, "lower_mark_eV": null, "upper_mark_eV": -0.5}, "Mo 4d": {"electrons_per_atom": 4.9, "centre_eV": -3.04, "lower_mark_eV": null, "upper_mark_eV": -0.6}, "C 2p": {"electrons_per_atom": 3.1, "centre_eV": -3.19, "lower_mark_eV": -4.5, "upper_mark_eV": -1.7}}, "states_at_the_fermi_level_per_eV_per_atom": 0.46, "mean_states_per_eV_per_atom_in_ranges_from_the_fermi_level": {"−1.5 to 0 eV": 0.46, "−0.3 to 0 eV": 0.41, "0 to 0.3 eV": 0.46, "0 to 1.5 eV": 0.51}, "shares_at_the_fermi_level_percent": {"Pr 5d": 40, "Mo 4d": 37, "C 2p": 13, "the rest": 10}, "states_at_the_fermi_level_per_eV_per_atom_of_its_element": {"Pr 5d": 0.47, "Mo 4d": 0.86, "C 2p": 0.15}}, "structure": {"cell": {"a": 5.852, "c": 10.508}, "sites": [["Pr", "8j", 0.1968, 0.1968, 0.3446], ["Mo", "4f", 0.1752, 0.1752, 0], ["C", "4c", 0, 0.5, 0], ["C", "4e", 0, 0, 0.1406]], "relaxed_in": "r²SCAN", "starting_structure": "a measured one from the Crystallography Open Database"}, "ground_state": {"method": "r²SCAN", "program": "our DFT code", "energy_above_hull_meV_per_atom": 0, "magnetic_order_without_4f_moments": "none"}, "notes_on_the_results": {"notes": ["Part of Pr 5d lies far down, among the s bands, which pull its lower mark down to −7.5 eV, so that isn't given as a value.", "Part of Mo 4d lies far down, among the s bands, which pull its lower mark down to −7.2 eV, so that isn't given as a value.", "Within 1.5 eV of the Fermi level the density of states, per eV and atom and averaged over about 0.1 eV, is highest (0.69) at −0.75 eV. It stays above half of that from −1.23 to −0.58 eV. Within 1.5 eV of the Fermi level it is lowest (0.24) at −1.30 eV."]}, "run_times": {"this_property": ["Our DFT code, r²SCAN single point with density of states (20 atoms, 144 k-points, 847-point k-mesh for the density of states): 39 s on 16 vCPUs (AMD EPYC)."]}}